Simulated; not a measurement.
{"formula": "RhIr", "space_group": "I4_1/amd", "property": "electric field gradients and quadrupole couplings", "method": {"name": "r²SCAN", "program": "dft", "known_error": "These runs use's own PAW data, which differ from the ground state's."}, "notes": ["The gradients are for atoms at rest. Vzz is the tensor's principal value of largest size. A coupling is the size of eQVzz/h, for the isotope's tabulated quadrupole moment Q (Stone, IAEA, INDC(NDS)-0833, 2021).", "Spin–orbit coupling is left out, which can move the gradients at and beside Ir. In our tests it moved some heavy elements' by next to nothing, and Bi's in Bi₂Se₃ by over half."], "caution": "Some of these results are doubtful; see the notes after them.", "values": {"sites": {"Rh": {"Vzz_1e21_V_per_m2": 0.06, "asymmetry": 0.0}, "Ir": {"Vzz_1e21_V_per_m2": -1.39, "asymmetry": 0.0, "Vzz_axis": "along c", "isotope": "191Ir", "quadrupole_coupling_size_MHz": 27.4, "highest_NQR_line_MHz": 13.7}}}, "structure": {"origin_choice": 2, "cell": {"a": 3.819, "c": 7.642}, "sites": [["Rh", "4a", 0, 0.75, 0.125], ["Ir", "4b", 0, 0.25, 0.375]], "relaxed_in": "r²SCAN", "starting_structure": "a calculated one from the Alexandria database"}, "ground_state": {"method": "r²SCAN", "program": "dft", "energy_above_hull_meV_per_atom": 0, "magnetic_order": "none"}, "notes_on_the_results": {"notes": ["At Ir, a coarser mesh of k-points changes the gradient by 6%.", "By Löwdin's projections in the DFT code, Ir's d orbitals hold 7.82 electrons, and dxy + dx²−y² − (dxz + dyz)/2 − dz² is +0.02, with z along the axis of Vzz. These counts move charge from anions to cations, so they compare only between sites with like neighbours, and to about 0.03 electron. A positive imbalance makes Vzz more positive, but uneven p orbitals, which aren't counted, often outweigh it.", "The gradient at Ir is less sure than the known error says.", "At Rh, a coarser mesh of k-points may change the gradient by up to a quarter, or by 0.04 × 10²¹ V/m² where it is small."]}, "run_times": {"this_property": ["r²SCAN single point with electric field gradients (4 atoms, 18,000 k-points): 48 s on 4 vCPUs (Intel Xeon).", "r²SCAN single point with electric field gradients on a coarser k-mesh as a check (4 atoms, 6,615 k-points): 54 s on 4 vCPUs (Intel Xeon).", "r²SCAN single point (4 atoms, 3,888 k-points): 25 s on 4 vCPUs (Intel Xeon).", "Together these used 8.5 vCPU-minutes."]}}